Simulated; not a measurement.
{"material": "amorphous Ge₃₇Te₆₃", "family": "infrared chalcogenide glasses", "design": {"base": "Ge", "second": "Te", "second_percent": 63, "third": null, "third_percent": 0, "fourth": null, "fourth_percent": 0}, "nominal_atomic_percent": {"Ge": 37.0, "Te": 63.0}, "method": "One cell of this glass, which learned potentials quenched from the melt and DFT then relaxed. One cell's values scatter about the glass's. The melts were cooled under a load, which was chosen to bring six trial glasses near their measured densities. So fast a quench leaves more disorder than a real glass has, and the composition may really crystallise or unmix. VASP then calculated the cells in r²SCAN+rVV10 at one k-point, without spin. A cell counts as relaxed if no force is over 0.15 eV/Å. A learned potential proposes how the ions follow a strain or a field, and directions in which it slides are pinned. That can leave one cell's modulus a fifth too high. The moduli are Voigt's averages, an upper bound. Neighbours are counted within 0.4 Å of the sum of their covalent radii but not across four-membered rings, and their means are over the atoms. The mean bond length averages each kind of bond's median. The formation energy is from the elements' crystals and molecules, whose runs had their own cutoff and k-meshes, with no correction. The electrons' responses are plain r²SCAN's. The spectrum is of independent electrons on a finer mesh, with the empty bands raised by HSE06's shift. Tauc's line is fitted where α is 100,000 to 400,000 per cm. The index is at 1550 nm, from that spectrum alone. The index leaves out the defects' absorption, below the Tauc gap or under 0.25 eV in r²SCAN. A nearly gapless cell's index can be a fifth from the others'.", "check_against_measurements": {"summary": "Against measurements on chalcogenide films and glasses, this method's mean error, and its root-mean-square error in a change, were: density 3% low and 4% (32 cases, and 1 with no value); Young's modulus 14% low and 20% (32 cases); index 7% high and 11% (18 cases); dielectric constant κ 4% high and 24% (8 cases, and 2 with no value); Tauc gap 22% low and 29% (27 cases). Over amorphous materials of all sorts, they were 1% high and 2% for 50 bond lengths, and 1% high and 13% for 53 coordination numbers. Between like materials the Tauc gap did no better than predicting no change. There were too few cases to judge dielectric constant κ. No formation energy or thermal conductivity was compared.", "properties": {"density": {"bar": "met", "least_change_taken_as_resolved": "10%"}, "Young's modulus": {"bar": "missed, with an error in a change of 20%, against a bar of 13% and 44% for predicting no change", "least_change_taken_as_resolved": "22%"}, "refractive index": {"bar": "missed, with an error in a change of 11%, against a bar of 3.5% and 22% for predicting no change", "least_change_taken_as_resolved": "13%"}, "mean bond length": {"bar": "missed, with an error in a change of 2.7% among films, against a bar of 2% and 22% for predicting no change", "least_change_taken_as_resolved": "4%"}, "mean coordination number": {"bar": "missed, with an error in a change of 13% (15% among films), against a bar of 10% and 69% for predicting no change", "least_change_taken_as_resolved": "17%"}}, "failed": {"Tauc gap, between like materials": "an error in a change of 29%, against a bar of 9% and 24% for predicting no change"}}, "atoms_in_the_cell": {"Ge": 37, "Te": 63}, "density_g_per_cm3": 5.592, "youngs_modulus_gpa": 28.334, "mean_coordination": 2.84, "mean_bond_length_angstrom": 2.753, "formation_energy_ev_per_atom": 0.061, "refractive_index": 4.723, "bulk_modulus_gpa": 20.647, "shear_modulus_gpa": 11.144, "hse06_gap_between_levels_at_gamma_ev": 0.319, "failures": ["It gave no response to a field. Its gap in r²SCAN is under 0.25 eV, which is too narrow for a finite field."], "structure_from_the_learned_potential": {"cubic_cell_side_angstrom": 14.613, "positions_angstrom": {"Ge": [[1.258, 14.602, 3.708], [11.087, 12.772, 10.516], [11.411, 4.898, 3.91], [11.856, 6.643, 0.782], [8.003, 4.583, 4.62], [7.869, 9.387, 10.352], [4.705, 7.052, 6.52], [8.818, 0.801, 8.113], [5.014, 9.412, 3.012], [4.758, 10.874, 13.875], [0.443, 1.721, 6.966], [8.631, 8.521, 5.096], [2.521, 12.798, 11.086], [4.276, 5.181, 2.5], [12.765, 5.332, 11.741], [0.817, 5.868, 0.144], [7.089, 2.792, 1.518], [8.68, 0.74, 2.539], [11.939, 13.341, 2.027], [1.915, 7.582, 4.182], [7.884, 6.979, 1.378], [1.443, 12.321, 0.786], [12.718, 9.594, 7.965], [14.1, 7.641, 4.937], [8.087, 3.032, 11.139], [3.517, 3.501, 13.716], [6.446, 13.724, 5.185], [10.211, 5.645, 11.527], [4.373, 9.555, 10.209], [0.092, 1.984, 12.36], [7.897, 6.073, 8.199], [6.024, 6.229, 9.906], [11.244, 9.374, 11.841], [8.298, 11.292, 2.285], [5.26, 1.211, 9.966], [12.618, 11.206, 5.114], [9.656, 14.268, 13.828]], "Te": [[2.202, 5.545, 12.479], [10.633, 10.38, 6.613], [9.081, 2.038, 5.087], [10.039, 6.071, 5.833], [10.006, 7.51, 13.569], [5.57, 3.839, 11.093], [11.858, 2.449, 4.742], [9.823, 9.026, 2.705], [7.214, 13.197, 7.723], [3.618, 6.873, 9.076], [0.45, 2.503, 4.493], [12.762, 13.825, 5.089], [11.84, 0.718, 9.324], [2.025, 3.618, 1.45], [3.188, 14.13, 8.25], [8.923, 11.449, 11.634], [10.948, 1.177, 1.123], [14.314, 0.031, 10.532], [5.148, 12.24, 11.691], [9.405, 4.024, 9.102], [6.331, 1.608, 7.427], [9.728, 4.806, 1.918], [1.019, 11.279, 12.955], [7.879, 0.481, 10.787], [6.536, 7.754, 11.992], [0.101, 10.34, 6.433], [7.305, 13.63, 0.492], [12.877, 7.057, 8.55], [2.909, 7.491, 1.744], [3.999, 12.407, 1.249], [6.781, 11.008, 4.488], [14.063, 8.201, 14.442], [0.548, 6.173, 6.996], [3.458, 9.332, 5.413], [9.812, 13.113, 3.8], [13.72, 5.647, 3.074], [13.117, 3.103, 8.178], [13.744, 7.781, 11.618], [2.332, 10.957, 9.114], [6.002, 5.091, 0.303], [0.258, 14.607, 1.027], [3.786, 13.42, 5.619], [2.658, 1.294, 12.395], [13.025, 4.455, 14.188], [6.212, 4.484, 6.813], [12.585, 13.233, 12.751], [9.461, 3.601, 13.186], [6.13, 1.341, 14.12], [0.226, 13.717, 7.013], [2.912, 5.375, 5.275], [6.45, 7.133, 3.758], [5.363, 2.346, 3.571], [10.026, 8.147, 9.636], [2.722, 2.362, 8.044], [6.434, 9.732, 8.255], [6.81, 9.64, 0.264], [10.783, 11.888, 14.609], [3.308, 1.111, 2.095], [0.977, 10.827, 2.846], [13.069, 11.067, 10.057], [2.889, 9.203, 13.096], [0.188, 4.064, 10.448], [12.85, 10.17, 2.713]]}}, "structure_relaxed_by_dft": {"cubic_cell_side_angstrom": 14.713, "positions_angstrom": {"Ge": [[1.165, 14.677, 3.695], [11.085, 12.851, 10.567], [11.493, 4.957, 3.962], [11.981, 6.709, 0.825], [8.044, 4.738, 4.613], [7.98, 9.441, 10.496], [4.768, 7.04, 6.445], [8.87, 0.884, 8.094], [4.956, 9.465, 3.031], [4.91, 11.109, 13.955], [0.334, 1.696, 6.968], [8.625, 8.647, 5.147], [2.546, 12.852, 11.012], [4.271, 5.113, 2.563], [12.832, 5.382, 11.83], [0.809, 5.867, 0.121], [7.048, 2.753, 1.473], [8.814, 0.787, 2.512], [12.039, 13.499, 1.982], [1.981, 7.565, 4.213], [7.886, 6.991, 1.405], [1.441, 12.392, 0.783], [12.879, 9.757, 8.053], [14.24, 7.674, 5.007], [8.123, 2.955, 11.206], [3.531, 3.425, 13.806], [6.412, 13.746, 5.067], [10.257, 5.6, 11.669], [4.485, 9.523, 10.168], [0.045, 2.125, 12.489], [8.048, 6.095, 8.303], [6.156, 6.232, 10.044], [11.363, 9.389, 12.034], [8.3, 11.41, 2.338], [5.338, 1.08, 10.082], [12.732, 11.215, 5.073], [9.8, 14.479, 13.889]], "Te": [[2.209, 5.487, 12.541], [10.77, 10.537, 6.688], [9.012, 2.132, 5.052], [10.087, 6.184, 5.885], [10.076, 7.477, 13.634], [5.611, 3.817, 11.147], [11.838, 2.46, 4.791], [9.823, 9.174, 2.75], [7.169, 13.416, 7.665], [3.775, 6.968, 9.109], [0.298, 2.493, 4.48], [12.968, 13.85, 4.952], [11.879, 0.896, 9.431], [2.028, 3.639, 1.457], [3.169, 14.228, 8.263], [9.049, 11.431, 11.923], [11.102, 1.252, 1.163], [14.298, 0.138, 10.698], [5.15, 12.53, 11.76], [9.503, 4.04, 9.242], [6.314, 1.584, 7.495], [9.777, 4.868, 1.978], [1.144, 11.348, 13.008], [7.981, 0.402, 10.783], [6.559, 7.846, 12.116], [0.132, 10.4, 6.397], [7.394, 13.769, 0.396], [13.048, 7.198, 8.618], [3.051, 7.447, 1.783], [4.009, 12.496, 1.285], [6.758, 11.051, 4.534], [14.221, 8.247, 14.523], [0.66, 6.317, 7.128], [3.468, 9.426, 5.387], [9.871, 13.305, 3.819], [13.857, 5.64, 3.111], [13.181, 3.159, 8.244], [13.849, 7.836, 11.695], [2.401, 10.9, 9.132], [6.033, 5.093, 0.393], [0.234, 14.698, 1.048], [3.762, 13.347, 5.658], [2.566, 1.307, 12.428], [13.115, 4.518, 14.295], [6.303, 4.61, 6.899], [12.657, 13.367, 12.81], [9.539, 3.477, 13.258], [6.002, 1.309, 14.209], [0.093, 13.764, 7.138], [2.961, 5.338, 5.328], [6.492, 7.222, 3.811], [5.418, 2.238, 3.618], [10.138, 8.147, 9.834], [2.639, 2.304, 8.025], [6.62, 9.8, 8.321], [6.933, 9.791, 0.309], [10.793, 12.022, 0.018], [3.292, 1.144, 2.185], [0.933, 10.793, 2.773], [13.165, 11.176, 10.191], [3.054, 9.367, 13.309], [0.231, 4.154, 10.551], [12.867, 10.171, 2.662]]}}, "run_times": ["melt and quench on a learned NEP in LAMMPS, and an anneal on PET-MAD-S 1.6, 6 runs (100 atoms): 1,169 to 1,877 s each on 4 vCPUs (AMD EPYC).", "r²SCAN+rVV10 relaxation in VASP, 6 runs (100 atoms): 411 to 1,979 s each on 16 vCPUs (AMD EPYC, Intel Xeon).", "r²SCAN response to a field in VASP, 3 runs (100 atoms): 2,071 to 3,984 s each on 16 vCPUs (AMD EPYC, Intel Xeon).", "r²SCAN+rVV10 force constants in VASP, 3 runs (100 atoms): 583 to 818 s each on 16 vCPUs (AMD EPYC).", "r²SCAN+rVV10 elastic constants in VASP, 6 runs (100 atoms): 784 to 2,289 s each on 16 vCPUs (AMD EPYC, Intel Xeon).", "HSE06 levels in VASP, 4 runs (100 atoms): 196 to 401 s each on 16 vCPUs (AMD EPYC, Intel Xeon).", "r²SCAN optical spectrum in VASP, 4 runs (100 atoms): 448 to 882 s each on 16 vCPUs (AMD EPYC, Intel Xeon).", "r²SCAN response to a field in VASP, with no result: 59 s on 16 vCPUs (Intel Xeon)."]}